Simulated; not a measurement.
{"formula": "Pd5Au2Sn", "space_group": "I4/mmm", "property": "plasma frequency and Fermi velocity", "method": {"name": "r²SCAN", "program": "The DFT code and BoltzTraP2 26.3.1", "known_error": "In our tests on 28 metals, its plasma frequencies missed the measured ones by 13% in the median and were mostly too high, most of all in the magnets Fe and FeSn, at 1.7 and 2.6 times the measured."}, "notes": ["BoltzTraP2 interpolated the bands from 2669 irreducible k-points. The sums over the Fermi surface are at 300 K, without spin–orbit coupling. The plasma frequency is Drude's, unscreened. All electrons are taken to have one mean free path λ, which isn't calculated. Correlations that make electrons heavier are left out."], "values": {"plasma_frequency_eV": 3.43, "rms_fermi_velocity_1e5_m_per_s": 6.56, "resistivity_times_mean_free_path_1e-16_ohm_m2": 28.6, "lowest_plasma_frequency_eV": 3.32, "highest_plasma_frequency_eV": 3.49, "resistivity_times_mean_free_path_along_best_axis_1e-16_ohm_m2": 27.2, "resistivity_times_mean_free_path_along_worst_axis_1e-16_ohm_m2": 31.9}, "structure": {"cell": {"a": 4.124, "c": 15.127}, "sites": [["Pd", "2a", 0, 0, 0], ["Pd", "8g", 0, 0.5, 0.1221], ["Au", "4e", 0, 0, 0.2487], ["Sn", "2b", 0, 0, 0.5]], "relaxed_in": "r²SCAN", "starting_structure": "a calculated one from the Alexandria database"}, "ground_state": {"method": "r²SCAN", "program": "dft", "energy_above_hull_meV_per_atom": 0, "magnetic_order": "none"}, "notes_on_the_results": {"notes": ["The plasma frequency is 3.49 eV in the ab plane and 3.32 along c, with a root mean square of 3.43. On their own k-mesh, these sums have 0.17 states per eV and atom at the Fermi level.", "The resistivity times λ is 27.2 × 10⁻¹⁶ Ω m² in the ab plane and 31.9 along c, with a harmonic mean of 28.6."]}, "run_times": {"this_property": ["r²SCAN single point with band energies, 2 runs (8 atoms, 400 k-points): 17 s (bands at 65 k-points) and 27 s (bands at 161 k-points) on 4 vCPUs (AMD EPYC).", "r²SCAN single point with band energies, 9 runs (8 atoms, 400 k-points): from 13 s (bands at 320 k-points) to 22 s (bands at 1,066 k-points) on 16 vCPUs (AMD EPYC), summing to 2.5 min.", "BoltzTraP2, band interpolation and Boltzmann transport, 5 runs (8 atoms, 7 bands): from 5 s (65 irreducible k-points) to 65 s (2,669 irreducible k-points) on 4 vCPUs (AMD EPYC), summing to 99 s.", "Together these used 50 vCPU-minutes."]}}